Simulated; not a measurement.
{"formula": "Ca6Sb2AsP", "space_group": "P2_1/c", "property": "electric field gradients and quadrupole couplings", "method": {"name": "r²SCAN+rVV10", "program": "dft", "known_error": "In our tests on 74 crystals, 83 quadrupole couplings of various elements lay typically 10% from the measured ones, and within 25% four times in five, though small ones can be far off."}, "notes": ["The gradients are for atoms at rest. Vzz is the tensor's principal value of largest size. A coupling is the size of eQVzz/h, for the isotope's tabulated quadrupole moment Q (Stone, IAEA, INDC(NDS)-0833, 2021). A site's number counts its element's sites in the structure's order.", "Spin–orbit coupling is left out, which can move the gradients at and beside Sb. In our tests it moved some heavy elements' by next to nothing, and Bi's in Bi₂Se₃ by over half.", "The remaining notes are on the crystal's structure and ground state.", "The gap in r²SCAN+rVV10 is typically 20 to 30% too narrow, by our tests."], "caution": "Some of these results are doubtful; see the notes after them.", "values": {"sites": {"Ca1": {"Vzz_1e21_V_per_m2": -4.44, "asymmetry": 0.36, "isotope": "43Ca", "quadrupole_coupling_size_MHz": 4.38, "highest_NQR_line_MHz": 0.925}, "Ca2": {"Vzz_1e21_V_per_m2": -4.44, "asymmetry": 0.36, "isotope": "43Ca", "quadrupole_coupling_size_MHz": 4.38, "highest_NQR_line_MHz": 0.926}, "Ca3": {"Vzz_1e21_V_per_m2": 4.07, "asymmetry": 0.98, "isotope": "43Ca", "quadrupole_coupling_size_MHz": 4.01, "highest_NQR_line_MHz": 0.771}, "Sb": {"Vzz_1e21_V_per_m2": -4.86, "asymmetry": 0.41, "isotope": "121Sb", "quadrupole_coupling_size_MHz": 63.8, "highest_NQR_line_MHz": 18.6}, "As": {"Vzz_1e21_V_per_m2": 4.05, "asymmetry": 0.98, "isotope": "75As", "quadrupole_coupling_size_MHz": 30.5, "highest_NQR_line_MHz": 17.5}, "P": {"Vzz_1e21_V_per_m2": -1.58, "asymmetry": 0.99}}}, "structure": {"cell": {"a": 7.446, "b": 7.862, "c": 12.933, "beta": 125.13}, "sites": [["Ca", "4e", 0.1357, 0.1926, 0.4413], ["Ca", "4e", 0.251, 0.6976, 0.4402], ["Ca", "4e", 0.3712, 0.0525, 0.2526], ["Sb", "4e", 0.2296, 0.0696, 0.7498], ["As", "2a", 0, 0, 0], ["P", "2d", 0.5, 0, 0.5]], "relaxed_in": "r²SCAN+rVV10", "starting_structure": "a calculated one from the Alexandria database"}, "ground_state": {"method": "r²SCAN+rVV10", "program": "dft", "energy_above_hull_meV_per_atom": 13, "magnetic_order": "none"}, "notes_on_the_results": {"notes": ["By Löwdin's projections, As's p orbital along the axis of Vzz holds 1.45 electrons, and the two across it 1.47 each on average. These counts move charge from anions to cations, so they compare only between sites with like neighbours, and to about 0.03 electron. In our tests an imbalance of under 0.2 electron followed the gradient poorly.", "Where the asymmetry is near 1, Vzz's sign and axis say little."]}, "run_times": {"this_property": ["r²SCAN+rVV10 single point with electric field gradients (20 atoms, 72 k-points): 21 s on 16 vCPUs (AMD EPYC).", "r²SCAN+rVV10 single point (20 atoms, 72 k-points): 32 s on 16 vCPUs (AMD EPYC).", "Together these used 14 vCPU-minutes."]}}